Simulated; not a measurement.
{"formula": "Hf3Ru2Cu", "space_group": "P4/mmm", "property": "optical response and colour of a metal", "method": {"name": "r²SCAN", "program": "dft", "known_error": "In our tests on 21 metals, its reflectance near 633 nm missed the measured one by 4 percentage points in the median, but by 19 to 28 in copper, TiN and AuAl₂, and in an earlier test by 38 in VN."}, "notes": ["The spectrum is that of independent particles, without local fields or spin–orbit coupling. The free electrons' damping isn't calculated, but taken as 0.1 eV. The transitions between bands are smeared by 0.1 eV, and their lifetimes, which would smooth peaks and dips, are left out.", "A reflectance is a flat surface's at normal incidence, and the colour is that of its mirror reflection in daylight. They and ε are means over polarisations. The film is free-standing and has that mean ε, and the sunlight is AM1.5G. The sphere is far smaller than the wavelength, and a value for a range is a mean over photon energy. The dip is the lowest clear local minimum from 390 to 750 nm, and its place is only rough.", "The lowest plasmon is taken as the first energy at which ε₁ rises through zero with an ε₂ under 2, or under 5 if that zero is sharp. The strongest peak of energy loss can lie far higher. Over 8 eV ε₁ often grazes zero, so the plasmon can be many eV wide, and another zero could have counted. Its energy hasn't been tested against measurement."], "structure": {"cell": {"a": 3.211, "c": 9.794}, "sites": [["Hf", "1a", 0, 0, 0], ["Hf", "2g", 0, 0, 0.3324], ["Ru", "2h", 0.5, 0.5, 0.1672], ["Cu", "1d", 0.5, 0.5, 0.5]], "relaxed_in": "r²SCAN", "starting_structure": "a calculated one from the Alexandria database"}, "values": {"unscreened_plasma_energy_of_free_electrons_eV": 4.07, "least_unscreened_plasma_energy_over_polarisations_eV": 3.46, "polarisation_of_plasmon_and_onset": "across c", "lowest_plasmon_eV": 13.02, "interband_onset_eV": null, "reflectance_percent": {"450 nm": 46, "550 nm": 50, "633 nm": 53, "650 nm": 54}, "permittivity_at_633_nm": {"ε1": 1.4, "ε2": 20}, "dip_in_reflectance": {"wavelength_nm": 390, "reflectance_percent": 39}, "interband_ε2": {"0.5 eV": 34, "0.75 eV": 24, "1 eV": 25, "1.25 eV": 26, "1.5 eV": 28, "2 eV": 19, "3 eV": 12, "5 eV": 14}, "colour_CIELAB": {"L*": 76, "a*": -1, "b*": 5, "C*": 5}, "sunlight_absorbed_by_an_opaque_piece_percent": 46, "daylight_through_a_10_nm_film_percent": 24, "width_of_hyperbolic_range_eV": 0.0, "absorption_of_a_small_sphere_in_water_um2_per_um3": {"400 to 700 nm": 14, "700 to 1350 nm": 4.7}, "mean_interband_ε2_from_800_to_2500_nm": 26}, "ground_state": {"method": "r²SCAN", "program": "dft", "energy_above_hull_meV_per_atom": 34, "magnetic_order": "none"}, "notes_on_the_results": {"notes": ["The free electrons' plasma energy is 4.07 eV (4.3 across c and 3.5 along c). The plasmon is given for light polarised across c, where the crystal conducts best. That polarisation's ε₁ first rises through zero at 0.94 eV, but with an ε₂ of 21 that is too damped to count as a plasmon. The lowest zero that is sharp, or has little loss, is the plasmon at 13.02 eV.", "Up to 8 eV, the mean ε₂ of the transitions between bands has local peaks of 30 at 1.4 eV and 17 at 4.6 eV. For light polarised across c, the ε₂ of the transitions between bands is already over 1 at 0.3 eV, the lowest energy that is looked at, so no onset is given. A clear window, in which it stays under 1 just above the plasmon, is looked for only where the plasmon lies under 5 eV.", "At 633 nm, by axis, ε is 3.0 + 21i across c and −1.9 + 20i along c. Depending on the polarisation, it reflects 52% across c and 55% along c, a contrast of 3 points.", "Between 0.5 and 5 eV, a small sphere of it in water absorbs with its most prominent peak at 2.89 eV, where its cross-section for each volume is 19 μm² per μm³ and ε is 2.2 + 10i for the polarisation that absorbs most. By 5 eV that cross-section has risen further, to 39. The sphere's plasmon needs ε₁ near −3.5 and a small ε₂.", "From 0.53 eV to 0.93 eV, ε₁ is negative for one polarisation and positive for another, and that is the widest of several such stretches. But to count as hyperbolic it has to be larger in size than ε₂ in both, and no such range is 0.05 eV wide. Within that stretch it comes nearest at 0.68 eV, where ε is −27 + 24i across c and 20 + 37i along c."]}, "run_times": {"this_property": ["r²SCAN single point with independent-particle optics (6 atoms, 588 k-points, 147-point k-mesh for the optics, 121 bands, k·p interpolation between the k-points): 60 s on 4 vCPUs (AMD EPYC)."]}}